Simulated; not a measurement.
{"formula": "CrWO4", "space_group": "Cmmm", "property": "electronic permittivity and Born charges", "method": {"name": "HSE06 perturbation theory, with the ions held, on the structure from r²SCAN+U (U = 1 eV on Cr and 3 eV on W), in its magnetic order", "program": "dft", "known_error": "In our tests of HSE06 on 15 magnetic insulators, beside four in which it gave no value or didn't finish, the electronic permittivity was typically 6% from the measured one, and no crystal's mean error was much over 10%, except in two compounds of Eu, whose values were 20 and 51% too high, but no tested crystal had a moment on a 4d or 5d metal."}, "notes": ["The indices and the reflectance, at normal incidence, hold well below the gap and above the vibrations, and the polarisability is by Clausius and Mossotti's relation. A single permittivity is a mean over directions, and the single index and the reflectance follow from the mean electronic permittivity. The principal indices are listed lowest first, and the birefringence is their spread.", "Tensors have x along a and y in the plane of a and b, and a Born tensor is that of the atom at its site's listed position, with a row for each direction of the field. An element's sites are numbered in the structure's order.", "The structure's stability wasn't tested in HSE06.", "The values leave out spin–orbit coupling.", "The remaining notes are on the crystal's structure and ground state.", "The gap in r²SCAN+U may be too narrow, but a U on Mo or W can also open a gap in a crystal that is really a metal.", "The magnetic orders were compared without spin–orbit coupling, which is strong on W, and can change which is lowest.", "r²SCAN+U can choose the wrong magnetic order, or give one to a crystal that really has none."], "caution": "Some of these results are doubtful; see the notes after them.", "values": {"electronic_permittivity": 5.94, "refractive_index": 2.44, "principal_refractive_indices": [2.363, 2.468, 2.48], "birefringence": 0.117, "reflectance_below_the_gap": 0.175, "electronic_polarisability_Å3_per_formula_unit": 9.53, "electronic_permittivity_tensor": [[6.15, 0, 0], [0, 5.58, 0], [0, 0, 6.09]], "born_charges_e": [{"site": "Cr", "mean": 3.91, "tensor": [[3.87, 0, 0], [0, 4.3, 0], [0, 0, 3.57]]}, {"site": "W", "mean": 6.68, "tensor": [[8.49, 0, 0], [0, 3.59, 0], [0, 0, 7.94]]}, {"site": "O1", "mean": -2.77, "tensor": [[-4.93, 0, 0], [0, -0.95, 0], [0, 0, -2.42]]}, {"site": "O2", "mean": -2.52, "tensor": [[-1.25, 0, 0], [0, -2.99, 0], [0, 0, -3.33]]}]}, "structure": {"cell": {"a": 6.367, "b": 6.479, "c": 3.108}, "sites": [["Cr", "2a", 0, 0, 0], ["W", "2c", 0.5, 0, 0.5], ["O", "4h", 0.1997, 0, 0.5], ["O", "4i", 0, 0.305, 0]], "relaxed_in": "r²SCAN+U (U = 1 eV on Cr and 3 eV on W)", "starting_structure": "a calculated one from the Materials Project"}, "ground_state": {"method": "r²SCAN+U", "program": "dft", "energy_above_hull_meV_per_atom": 0, "magnetic_order": "ferromagnetic"}, "notes_on_the_results": {"notes": ["Where the gap without exact exchange is narrow or closed, as it is here, HSE06's electronic permittivity can be far off.", "The remaining notes are on the crystal's structure and ground state.", "Two compounds that might be among its lowest competing phases, W₈O₂₁ (from the Materials Project, space group Pbam, with 116 atoms in its primitive cell) and W₂₅O₇₃ (from the Materials Project, space group P2/c, with 196 atoms in its primitive cell), went uncalculated, so the energy above the hull may be too low.", "An estimate puts this formula's other structure higher. It rests on a stored DFT result in the DFT code's r²SCAN+U.", "A U works against bonds between atoms of Mo or W, and favours moments in their place: in our tests with r²SCAN, it removed the pairs of MoO₂'s measured structure, and took the real La₂Mo₂O₇ from 9 to 67 meV per atom above the hull. Here such atoms have moments and lie near enough to bond, so those moments, the structure and any gap may be false, and the crystal may seem more stable than it is."]}, "run_times": {"this_property": ["HSE06 single point (6 atoms, 128 k-points, spin-polarised): 26 s on 16 vCPUs (AMD EPYC).", "HSE06 DFPT permittivity and Born charges with their ground state (6 atoms, 128 k-points, spin-polarised): 4.5 min on 16 vCPUs (AMD EPYC).", "Together these used 78 vCPU-minutes."]}}